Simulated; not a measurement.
{"formula": "C8H8N2O2S4Zn", "space_group": "P-1", "property": "band gap under pressure", "method": {"name": "r²SCAN+rVV10, from cells of slightly less and more volume with the shape and atoms relaxed, at 0 K", "program": "dft", "known_error": "In our tests of r²SCAN on nine mostly stiff crystals without moments, the gap's dE/d ln V was on average 1.0 eV from the measured one and its dE/dP 7 meV per GPa, though a soft crystal's error per GPa can be many times that."}, "notes": ["Its molecules, chains or layers are only weakly bound to one another, so the modulus, and any slope per GPa, is rough.", "The remaining notes are on the crystal's structure and ground state.", "In a crystal of molecules, the gap in r²SCAN+rVV10 was typically 35 to 45% narrower than by G₀W₀ in our tests."], "caution": "Some of these results are doubtful; see the notes after them.", "values": {"gap_slope_with_pressure_meV_per_GPa": -72.3, "gap_slope_with_log_volume_eV": 0.84, "least_direct_gap_slope_with_log_volume_eV": null, "hydrostatic_bulk_modulus_GPa": 11.7}, "structure": {"cell": {"a": 7.475, "b": 7.546, "c": 11.647, "alpha": 103.56, "beta": 96.14, "gamma": 107.02}, "sites": [["N", "2i", 0.1174, 0.2689, 0.0161], ["N", "2i", 0.238, 0.465, 0.4829], ["H", "2i", 0.0096, 0.9785, 0.7386], ["H", "2i", 0.0565, 0.1551, 0.5706], ["H", "2i", 0.2435, 0.1101, 0.5005], ["H", "2i", 0.2751, 0.1776, 0.6598], ["H", "2i", 0.383, 0.0902, 0.8341], ["H", "2i", 0.4282, 0.149, 0.9937], ["H", "2i", 0.4626, 0.5548, 0.7619], ["H", "2i", 0.4581, 0.335, 0.9233], ["Zn", "2i", 0.1185, 0.4637, 0.2492], ["C", "2i", 0.0147, 0.0705, 0.826], ["C", "2i", 0.0689, 0.7506, 0.9932], ["C", "2i", 0.1685, 0.1709, 0.9149], ["C", "2i", 0.2112, 0.1999, 0.5782], ["C", "2i", 0.2863, 0.4058, 0.5829], ["C", "2i", 0.3128, 0.6554, 0.4949], ["C", "2i", 0.3706, 0.187, 0.9161], ["C", "2i", 0.4011, 0.5571, 0.6743], ["O", "2i", 0.129, 0.339, 0.382], ["O", "2i", 0.2455, 0.3736, 0.1153], ["S", "2i", 0.1661, 0.648, 0.8808], ["S", "2i", 0.1905, 0.8988, 0.132], ["S", "2i", 0.2827, 0.7577, 0.3816], ["S", "2i", 0.4467, 0.7708, 0.6364]], "relaxed_in": "r²SCAN+rVV10", "starting_structure": "a measured one from the Crystallography Open Database"}, "ground_state": {"method": "r²SCAN+rVV10", "program": "dft", "energy_above_hull_meV_per_atom": 345, "band_gap_eV": 3.06, "magnetic_order": "none"}, "notes_on_the_results": {"notes": ["With 2% less and more volume (steps of 0.02 in ln V), and the shape and atoms relaxed, the pressure changes by +0.25 and −0.22 GPa, which is a bulk modulus of 11.7 GPa. Each 1% of volume changes a by 0.44%, b by 0.44% and c by 0.20%, and the angles too.", "The r²SCAN+rVV10 gap changes by −17 meV when squeezed and by +17 meV when stretched, so dE/d ln V is 0.84 eV and dE/dP is −72.3 meV per GPa.", "The least direct gap changes by −10 meV when squeezed and by +2 meV when stretched. Those make no single slope. The squeezed side alone gives a dE/d ln V of 0.52 eV and the stretched side 0.10, and neither counts as a result.", "A slope of under 1 eV in the volume is within the method's error, so even its sign is unsure."]}, "run_times": {"this_property": ["r²SCAN+rVV10 relaxation in a fixed cell, 11 runs (50 atoms, 75 k-points): from 46 s (1 step) to 7.5 min (8 steps) on 16 vCPUs (Intel Xeon), summing to 26 min.", "r²SCAN+rVV10 single point with band energies, 3 runs (50 atoms, 18 k-points): from 27 s (bands at 64 k-points) to 31 s (bands at 63 k-points) on 16 vCPUs (Intel Xeon), summing to 89 s.", "Together these used 7.5 vCPU-hours."]}}